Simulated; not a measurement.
{"formula": "V8CN2", "space_group": "C2/m", "property": "plasma frequency and Fermi velocity", "method": {"name": "r²SCAN", "program": "The DFT code and BoltzTraP2 26.3.1", "known_error": "In our tests on 28 metals, its plasma frequencies missed the measured ones by 13% in the median and were mostly too high, most of all in the magnets Fe and FeSn, at 1.7 and 2.6 times the measured."}, "notes": ["BoltzTraP2 interpolated the bands from 3581 irreducible k-points. The sums over the Fermi surface are at 300 K, without spin–orbit coupling. The plasma frequency is Drude's, unscreened. All electrons are taken to have one mean free path λ, which isn't calculated. Correlations that make electrons heavier are left out."], "structure": {"cell": {"a": 8.763, "b": 6.69, "c": 4.217, "beta": 92.44}, "sites": [["V", "4i", 0.1623, 0, 0.707], ["V", "4i", 0.385, 0, 0.2392], ["V", "8j", 0.1188, 0.2124, 0.2375], ["C", "2a", 0, 0, 0], ["N", "4i", 0.3867, 0, 0.7379]], "relaxed_in": "r²SCAN", "starting_structure": "a calculated one from the Alexandria database"}, "values": {"plasma_frequency_eV": 3.04, "rms_fermi_velocity_1e5_m_per_s": 2.57, "resistivity_times_mean_free_path_1e-16_ohm_m2": 14.5, "lowest_plasma_frequency_eV": 2.75, "highest_plasma_frequency_eV": 3.21, "resistivity_times_mean_free_path_along_best_axis_1e-16_ohm_m2": 12.9, "resistivity_times_mean_free_path_along_worst_axis_1e-16_ohm_m2": 17.3}, "ground_state": {"method": "r²SCAN", "program": "dft", "energy_above_hull_meV_per_atom": 84, "magnetic_order": "none"}, "notes_on_the_results": {"notes": ["The plasma frequency is 3.21 eV along b, 3.14 at 8° from [10−1] and 2.75 at 31° from [101], with a root mean square of 3.04. On their own k-mesh, these sums have 0.60 states per eV and atom at the Fermi level.", "The resistivity times λ is 12.9 × 10⁻¹⁶ Ω m² along b, 14.0 at 17° from [10−1] and 17.3 at 22° from [101], with a harmonic mean of 14.5."]}, "run_times": {"this_property": ["r²SCAN single point with band energies, 9 runs (11 atoms, 360 k-points): from 11 s (bands at 476 k-points) to 38 s (bands at 1,194 k-points) on 16 vCPUs, summing to 3.3 min.", "BoltzTraP2, band interpolation and Boltzmann transport, 3 runs (11 atoms): from 3 s (7 bands, 172 irreducible k-points) to 9 s (8 bands, 1,269 irreducible k-points) on 4 vCPUs (AMD EPYC), summing to 16 s.", "BoltzTraP2, band interpolation and Boltzmann transport (11 atoms, 8 bands, 3,581 irreducible k-points): 40 s on 32 vCPUs (AMD EPYC).", "Together these used 75 vCPU-minutes."]}}